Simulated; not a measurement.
{"formula": "WMo2Te6", "space_group": "P3m1", "property": "large polarons", "method": {"name": "r²SCAN+rVV10, by Fröhlich's model and Feynman's solution of it, from the band masses, the Born charges and the vibrations at Γ, with the response to a field in r²SCAN", "program": "dft", "known_error": "In our tests on six simple semiconductors and halides, the electrons' coupling lay within 20% of the value that follows from measurements in five (listed by Devreese, arXiv:cond-mat/0004497) and was half of it in CuCl (whose measured phonon we took from memory), and holes, edges of d or f bands and compounds of Pb, Bi or Po weren't tested."}, "notes": ["Spin–orbit coupling is left out. Where an edge is made of the levels of W or Te, other than s levels, it can change that carrier's mass severalfold, and the other values change with the mass.", "Masses are in electron masses, at the polar phonons' energy from each band edge, and α is the Fröhlich coupling. The model leaves out short-range forces, which can trap a carrier whatever its α.", "Here k is in the reciprocal vectors of the cell that is given.", "The remaining notes are on the crystal's structure and ground state.", "Without spin–orbit coupling, a narrow gap in r²SCAN+rVV10 of a compound of Sb, Te, Hg or Tl can be too wide as well as too narrow.", "With spin–orbit coupling a gap in r²SCAN+rVV10 is usually too narrow, so it needn't be nearer the real one than the gap without."], "caution": "Some of these results are doubtful; see the notes after them.", "values": {"electron_frohlich_coupling": 0.067, "electron_polaron_binding_meV": 2.0, "electron_polaron_mass_m_e": 0.59, "hole_frohlich_coupling": null, "hole_polaron_binding_meV": null, "hole_polaron_mass_m_e": null, "mean_longitudinal_polar_phonon_meV": 30}, "structure": {"cell": {"a": 3.54, "c": 22.029}, "sites": [["W", "1a", 0, 0, 0], ["Mo", "1a", 0, 0, 0.3557], ["Mo", "1b", "1/3", "2/3", 0.6777], ["Te", "1a", 0, 0, 0.5962], ["Te", "1a", 0, 0, 0.7592], ["Te", "1b", "1/3", "2/3", 0.0816], ["Te", "1b", "1/3", "2/3", 0.2743], ["Te", "1b", "1/3", "2/3", 0.4372], ["Te", "1b", "1/3", "2/3", 0.9183]], "relaxed_in": "r²SCAN+rVV10", "starting_structure": "a calculated one from the Alexandria database"}, "ground_state": {"method": "r²SCAN+rVV10", "program": "dft", "energy_above_hull_meV_per_atom": 22, "magnetic_order": "none"}, "notes_on_the_results": {"notes": ["ε∞ is 14.11 and ε₀ is 15.0, and 1/ε∞ − 1/ε₀, as a mean over directions, is 0.00410. The longitudinal polar modes that screen most lie between 25 and 31 meV.", "Electrons, at a point near k = (0.2, 0.2, 0): the conductivity mass is 0.58, and α uses ⟨√m⟩² = 0.59. Summed over the polar modes, α is 0.07, and with a mean phonon of 30 meV the length √(ħ/2mω) is 14.8 Å. The polaron is bound by 2.0 meV, and its mass is 0.59. Another valley at a point near k = (0.33, 0.33, 0.01), 0.07 eV further from the gap, is left out.", "Holes, at H: the conductivity mass is 0.66, and α uses ⟨√m⟩² = 0.77. Summed over the polar modes, α is 0.08, and with a mean phonon of 30 meV the length √(ħ/2mω) is 12.9 Å. The polaron is bound by 2.3 meV, and its mass is 0.67. With the band's anisotropy, the coupling adds to the polaron's mass, to first order, as α = 0.10 would in a round band. By direction and band, the masses run from about 0.43 to 6.8 or more, so one mass stands for them only roughly. None of these numbers for the holes counts as a value, since in r²SCAN+rVV10 another valley at A, or a flat stretch of the band, lies within 0.05 eV of their edge, and the model leaves that out.", "Each band within 0.12 eV of an edge is calculated out to 0.4 Å⁻¹ from it, and interpolated smoothly between the calculated directions. The conductivity mass is from the carriers' mean squared speed in those bands, by Boltzmann's weights. Their kT is set to two fifths of the phonons' energy, so that a parabolic band's current would be carried at that energy.", "For the coupling and the range of masses, a band is taken as a parabola in each direction, which understates α and the polaron's mass where it flattens further out. Where it doesn't reach the phonons' energy, the parabola is fitted where it comes nearest to that, and is rough. In the coupling, a split-off band counts by its Boltzmann factor at 300 K, or is left out if it's over 0.04 eV away and flat in some direction. A polaron's mass is the conductivity mass times the factor that Feynman's whole solution gives for the ellipsoid that best fits its band.", "The lowest vibration at Γ, at 6 cm⁻¹, is too near zero to tell whether the crystal would distort.", "In this method a strain lowers the structure's energy, so it is mechanically unstable, and these values are for it undistorted.", "With so narrow a calculated gap, ε∞ and a light band's mass can be far off, and the polarons' values with them."]}, "run_times": {"this_property": ["r²SCAN+rVV10 finite-difference Γ-point phonons with their ground state (9 atoms, 144 k-points): 71 s on 16 vCPUs (AMD EPYC).", "r²SCAN DFPT permittivity and Born charges with their ground state (9 atoms, 144 k-points, further k-points of its own for the field's response): 34 s on 16 vCPUs (AMD EPYC).", "r²SCAN+rVV10 single point with band energies, 2 runs (9 atoms, 144 k-points): 13 s (bands at 71 k-points) and 24 s (bands at 197 k-points) on 16 vCPUs.", "r²SCAN+rVV10 single point with band energies, 7 runs (9 atoms, 144 k-points): from 13 s (bands at 1 k-point) to 16 s (bands at 3 k-points) on 4 vCPUs (Intel Xeon), summing to 98 s.", "r²SCAN+rVV10 single point with band energies (9 atoms, 144 k-points, bands at 7 k-points): 29 s on 4 vCPUs (Intel Xeon).", "Together these used 46 vCPU-minutes."]}}